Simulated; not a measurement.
{"guest": "Co", "face": "Ru(10-10)", "about": "Co in place of Ru, from the face inwards. That bears on whether it gathers at the face of a growing film of Ru, or is buried in it.", "method": "Plane-wave PAW DFT in VASP 6.6.1, with its usual datasets at 450 eV. rev-vdW-DF2 made the structures, from the proposals of the learned potential PET-MAD. RPBE, BEEF-vdW and r²SCAN+rVV10 are single points on those, with all lengths scaled to each one's own lattice. The face is an ideal one, in a small cell with no other defect, and energies are electronic unless they say otherwise. The slab is Ru60, 10.0 Å thick with its lowest 18 atoms held, in a cell of 0.69 nm² by 23.7 Å. Its k-mesh is 3×3 for structures and 4×4 shifted for energies, which are extrapolated from a Gaussian smearing of 0.2 eV, and have a dipole correction. The guest's runs have spin, starting with a moment on the guest or from another method's orbitals, and rev-vdW-DF2's nonlocal term has its form for spin. Against rev-vdW-DF2's, lengths are +0.9% in RPBE, +0.8% in BEEF-vdW, -0.3% in r²SCAN+rVV10. The guest is counted from ferromagnetic solid Co, and the atom that it replaces from solid Ru.", "search": "One Ru atom was replaced in each of 4 of its planes. At each site, PET-MAD relaxed 32 starts up to 1.5 Å off the site, and DFT the lowest one or two that stayed within 2.4 Å of it and left the other atoms on theirs. Any structure in which whole planes of the film had slid was set aside, even if lower, since these values are for the unfaulted film. The guest may be lower between the atoms, on top of the face, or where a neighbour has filled the site, none of which is sought here, and nor is any barrier.", "known_errors": ["Our check against measurements, mostly quoted ones, had only lone atoms in pure metals, with no halogen and only two on a lattice site. It added the interstitials' zero-point energies. For the deepest H's energy against the enthalpy of solution in the bulk, in 14 cases (H), rev-vdW-DF2 was off by a mean 0.11 eV (24% of their mean size), and by 21% in the changes between them, which met our mark. The first figure is 42% in RPBE, 52% in BEEF-vdW and 23% in r²SCAN+rVV10. For the face's state against the deepest, beside the enthalpy of segregation, in 15 cases (C, S, Si and H), rev-vdW-DF2 was off by a mean 0.29 eV (23% of their mean size), and by 56% in the changes between them, which missed our mark. The first figure is 25% in RPBE, 25% in BEEF-vdW and 30% in r²SCAN+rVV10. Those on a lattice site were off by 0.70 eV (50%) and 0.75 eV (79%), against measurements that we had marked beforehand as weak.", "In random samples, the differences between a case's states and tops moved by a mean 0.01 eV (1% of their mean size) and at most 0.10 eV, in 174 cases, with two more k-points each way in rev-vdW-DF2. Lone atoms' formation energies then moved by a mean 0.01 eV (1% of their mean size) and at most 0.14 eV, in 171 cases. The Bader charges' grid wasn't tested.", "Our DFT code, a second code with its own datasets, differed on the energies between states and tops by a mean 0.02 eV (1% of their mean size) and at most 0.14 eV, in 122 cases, and in r²SCAN+rVV10 by a mean 0.02 eV (1% of their mean size) and at most 0.15 eV, in 122 cases. It didn't repeat the formation energies.", "On lattice sites, a larger slab moved those differences in rev-vdW-DF2 by a mean 0.11 eV (13% of their mean size) and at most 0.53 eV, in 18 cases, and the formation energies by a mean 0.09 eV (5% of their mean size) and at most 0.59 eV, in 20 cases.", "Between the atoms, a larger slab moved those differences in rev-vdW-DF2 by a mean 0.08 eV (4% of their mean size) and at most 0.37 eV, in 9 cases, and the formation energies by a mean 0.05 eV (4% of their mean size) and at most 0.20 eV, in 9 cases.", "With three times the starts, on the same potential, 1 of 119 states and 1 of 15 tops were new or over 0.05 eV lower."], "sites": [{"site_under_the_outermost_atoms_Å": 0.0, "the_guest_lies": "in the site", "formation_energy_eV": {"rev-vdW-DF2": -0.11, "RPBE": -0.1, "BEEF-vdW": -0.08, "r²SCAN+rVV10": -0.12, "range": "0.04 eV, 39% of their mean size", "signs": "agree"}, "energy_over_that_at_4.6_Å_eV": {"rev-vdW-DF2": -0.44, "RPBE": -0.44, "BEEF-vdW": -0.44, "signs": "agree"}, "in_rev-vdW-DF2": {"move_off_the_site_Å": 0.11, "height_over_the_clean_face's_outermost_atoms_Å": -0.11, "nearest_neighbours_Å": {"Ru": [2.53, 2.53, 2.57, 2.57, 2.57, 2.57, 2.69, 2.69]}, "bader_charge_e": 0.09, "largest_move_of_a_film_atom_Å": 0.03, "change_of_the_cell's_moment_μB": 1.4, "it_and_its_neighbours_Å": "Co 0.00 0.00 -0.11; Ru 1.35 0.00 -2.26; Ru -1.35 0.00 -2.26; Ru -1.34 2.12 -0.68; Ru 1.34 -2.12 -0.68; Ru 1.34 2.12 -0.68; Ru -1.34 -2.12 -0.68; Ru -2.69 0.00 -0.02; Ru 2.69 0.00 -0.02"}}, {"site_under_the_outermost_atoms_Å": 0.7, "the_guest_lies": "in the site", "formation_energy_eV": {"rev-vdW-DF2": 0.15, "RPBE": 0.12, "BEEF-vdW": 0.13, "r²SCAN+rVV10": 0.16, "range": "0.04 eV, 29% of their mean size", "signs": "agree"}, "energy_over_that_at_4.6_Å_eV": {"rev-vdW-DF2": -0.18, "RPBE": -0.21, "BEEF-vdW": -0.24, "signs": "agree"}, "in_rev-vdW-DF2": {"move_off_the_site_Å": 0.06, "height_over_the_clean_face's_outermost_atoms_Å": -0.75, "nearest_neighbours_Å": {"Ru": [2.58, 2.58, 2.61, 2.61, 2.61, 2.61, 2.63, 2.63, 2.69, 2.69]}, "bader_charge_e": 0.1, "largest_move_of_a_film_atom_Å": 0.03, "change_of_the_cell's_moment_μB": 2.1, "it_and_its_neighbours_Å": "Co 0.00 0.00 -0.75; Ru 0.00 -2.12 -2.23; Ru 0.00 2.12 -2.23; Ru -1.35 2.12 -0.02; Ru -1.35 -2.12 -0.02; Ru 1.35 -2.12 -0.02; Ru 1.35 2.12 -0.02; Ru -1.35 0.00 -3.01; Ru 1.35 0.00 -3.01; Ru 2.69 0.00 -0.70; Ru -2.69 0.00 -0.70"}}, {"site_under_the_outermost_atoms_Å": 3.0, "the_guest_lies": "in the site", "formation_energy_eV": {"rev-vdW-DF2": 0.42, "RPBE": 0.41, "BEEF-vdW": 0.44, "signs": "agree"}, "energy_over_that_at_4.6_Å_eV": {"rev-vdW-DF2": 0.08, "RPBE": 0.08, "BEEF-vdW": 0.08, "r²SCAN+rVV10": 0.05, "range": "0.03 eV, of values near zero", "signs": "agree"}, "in_rev-vdW-DF2": {"move_off_the_site_Å": 0.01, "height_over_the_clean_face's_outermost_atoms_Å": -3.02, "nearest_neighbours_Å": {"Ru": [2.62, 2.62, 2.62, 2.62, 2.64, 2.64, 2.66, 2.66, 2.69, 2.69, 2.7, 2.7]}, "bader_charge_e": 0.1, "largest_move_of_a_film_atom_Å": 0.04, "change_of_the_cell's_moment_μB": 0.0, "it_and_its_neighbours_Å": "Co 0.00 0.00 -3.02; Ru -1.34 2.13 -2.26; Ru 1.34 -2.13 -2.26; Ru 1.34 2.13 -2.26; Ru -1.34 -2.13 -2.26; Ru 0.00 2.13 -4.58; Ru 0.00 -2.13 -4.58; Ru -1.34 0.00 -0.72; Ru 1.34 0.00 -0.72; Ru 1.34 0.00 -5.35; Ru -1.35 0.00 -5.35; Ru 2.70 0.00 -3.01; Ru -2.70 0.00 -3.02"}}, {"site_under_the_outermost_atoms_Å": 4.6, "the_guest_lies": "in the site", "formation_energy_eV": {"rev-vdW-DF2": 0.33, "RPBE": 0.33, "BEEF-vdW": 0.36, "signs": "agree"}, "in_rev-vdW-DF2": {"move_off_the_site_Å": 0.02, "height_over_the_clean_face's_outermost_atoms_Å": -4.61, "nearest_neighbours_Å": {"Ru": [2.62, 2.62, 2.62, 2.62, 2.65, 2.65, 2.69, 2.69, 2.7, 2.7, 2.7, 2.7]}, "bader_charge_e": 0.07, "largest_move_of_a_film_atom_Å": 0.04, "it_and_its_neighbours_Å": "Co 0.00 0.00 -4.61; Ru 1.34 2.13 -5.36; Ru -1.34 2.13 -5.36; Ru -1.34 -2.13 -5.36; Ru 1.34 -2.13 -5.36; Ru 0.00 -2.13 -3.04; Ru 0.00 2.13 -3.04; Ru 1.35 0.00 -6.94; Ru -1.35 0.00 -6.94; Ru -1.35 0.00 -2.28; Ru 1.35 0.00 -2.28; Ru -2.70 0.00 -4.60; Ru 2.70 0.00 -4.60"}}], "doubts": ["Some of these results are doubtful; see the notes after them."], "notes_on_the_results": {"doubts": ["The clean slab is a magnet in r²SCAN+rVV10, by 0.20 eV, with 5.9 μB, which may be that method's own error. Its formation energies are counted from that form. Each state is the lowest of its starts in that method, one of them with a moment on every atom, and other magnetic orders may be lower.", "The state at 0.0 Å has a moment in r²SCAN+rVV10 that differs from rev-vdW-DF2's by over 0.8 μB, so that method's structure may differ too.", "The state at 0.7 Å has a moment in r²SCAN+rVV10 that differs from rev-vdW-DF2's by over 0.8 μB, so that method's structure may differ too.", "The state at 3.0 Å has a moment in RPBE, BEEF-vdW and r²SCAN+rVV10 that differs from rev-vdW-DF2's by over 0.8 μB, so that method's structure may differ too.", "The state at 3.0 Å has almost no net moment in rev-vdW-DF2, and a second start, from scratch, found no lower state.", "The state at 4.6 Å has a moment in r²SCAN+rVV10 that differs from rev-vdW-DF2's by over 0.8 μB, so that method's structure may differ too.", "The state at 4.6 Å has almost no net moment in rev-vdW-DF2, and a second start, from scratch, found no lower state."]}, "run_times": ["rev-vdW-DF2 single points on a crystal at several volumes in VASP, 2 runs (2 atoms): 370 to 432 s each on 16 vCPUs (AMD EPYC).", "RPBE single points on a crystal at several volumes in VASP, 2 runs (2 atoms): 45 to 76 s each on 16 vCPUs (AMD EPYC).", "BEEF-vdW single points on a crystal at several volumes in VASP, 2 runs (2 atoms): 384 to 399 s each on 16 vCPUs (AMD EPYC).", "r²SCAN+rVV10 single points on a crystal at several volumes in VASP, 2 runs (2 atoms): 132 to 214 s each on 16 vCPUs (AMD EPYC).", "a search with the learned potential PET-MAD, 5 runs (60 atoms): 47 to 57 s each on 16 vCPUs (AMD EPYC).", "rev-vdW-DF2 relaxation of a slab in VASP, with the learned potential PET-MAD choosing the steps, 6 runs (60 atoms): 1,422 to 4,048 s each on 16 vCPUs (AMD EPYC).", "rev-vdW-DF2 single point on a slab in VASP, with Bader's charges by critic2, 5 runs (60 atoms): 1,452 to 3,294 s each on 16 vCPUs (AMD EPYC, Intel Xeon).", "RPBE, BEEF-vdW and r²SCAN+rVV10 single points on a slab in VASP, 5 runs (60 atoms): 2,669 to 34,664 s each on 16 vCPUs (AMD EPYC, Intel Xeon).", "rev-vdW-DF2 test for spin in VASP (60 atoms): 1,815 s on 16 vCPUs (AMD EPYC).", "rev-vdW-DF2 single point on a slab in VASP, as a second start for a guest's moment, 2 runs (60 atoms): 2,123 to 4,499 s each on 32 vCPUs (AMD EPYC, Intel Xeon).", "a run of VASP, with no result as it stopped with an error: 51,413 s on 16 vCPUs (AMD EPYC).", "r²SCAN+rVV10 single point on a slab in VASP, as a second start for a guest's moment, 5 runs (60 atoms): 10,303 to 19,138 s each on 32 vCPUs (AMD EPYC, Intel Xeon)."]}